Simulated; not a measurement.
{"formula": "Na3Pb2US6", "space_group": "C2/m", "property": "magnetic ground state among collinear orders", "method": {"name": "r²SCAN", "program": "dft", "known_error": "On compounds of Ce, Yb and the actinides in our tests, it told rightly whether a magnet has a net moment or is an antiferromagnet in 29 of 41, and gave moments to 30 of 43 that have no magnetic order. Its competing phases and elements may have used any of our builds. Put on one zero, their energies agreed within 0.13 meV per atom in nine of ten, but about one magnetic run in fifty ended in another state."}, "notes": ["The moments are spins alone, and a site's is that within a sphere whose radius is about 0.4 of its atom's shortest bond.", "A label such as S1 counts that element's sites, in the structure's order.", "The values with spin–orbit coupling rest on a further run, with no atom moved and the spins started along c. All the others leave it out. A small change in an actinide's spin doesn't show that the coupling matters little.", "A partly filled 5f shell has several states in r²SCAN, and a calculation can end in one that is up to 0.1 eV per atom above the lowest, with another gap and another ranking of the magnetic orders.", "The moments on uranium are the spins alone, without the orbital moment, which opposes the spin and is usually as large or larger. The real moments on uranium, and their order, may be quite different, or they may vanish.", "r²SCAN puts the filled 5f levels of uranium too high and the empty ones too low, so the real gap may be much wider than r²SCAN's.", "With spin–orbit coupling a gap in r²SCAN is usually too narrow, so it needn't be nearer the real one than the gap without."], "caution": "Some of these results are doubtful; see the notes after them.", "values": {"magnetic_order": "antiferromagnetic", "kind_of_order_is_decided_in_this_method": true, "net_moment_μB_per_formula_unit": 0.0, "site_moments_μB": {"U": [1.21, -1.21], "S1": [0.05, -0.05], "S2": [0.04, -0.04]}, "with_spin_orbit": {"sizes_of_spin_moments_μB": {"U": 1.1}}, "without_it_on_the_same_k_points": {"sizes_of_spin_moments_μB": {"U": 1.21}}, "list_of_orders": [{"order": "the ground state's order (spins opposed in all of the U–U pairs at 6.98 Å and none at 7.19 Å)", "energy_meV_per_magnetic_atom": -0.5}, {"order": "spins opposed in all of the U–U pairs at 6.98 Å and 2/3 at 7.19 Å", "energy_meV_per_magnetic_atom": -0.5}, {"order": "spins opposed in none of the U–U pairs at 6.98 Å and 2/3 at 7.19 Å", "energy_meV_per_magnetic_atom": -0.5}, {"order": "parallel spins", "energy_meV_per_magnetic_atom": 0}]}, "structure": {"cell": {"a": 7.187, "b": 12.453, "c": 6.976, "beta": 110.39}, "sites": [["Na", "2a", 0, 0, 0], ["Na", "4g", 0, 0.3295, 0], ["Pb", "4h", 0, 0.1661, 0.5], ["U", "2d", 0, 0.5, 0.5], ["S", "4i", 0.2771, 0, 0.7298], ["S", "8j", 0.2298, 0.3491, 0.7359]], "relaxed_in": "r²SCAN", "starting_structure": "a calculated one from the Alexandria database"}, "ground_state": {"method": "r²SCAN", "program": "dft", "energy_above_hull_meV_per_atom": 0}, "notes_on_the_results": {"notes": ["By their coarse meshes of k-points, the list's energies can be several meV off.", "The lowest orders that were compared lie within 1 meV per magnetic atom of each other, so in this method the crystal would order only below about 10 K, if at all, unless other pairs of spins couple more strongly.", "Spins are opposed in all of the U–U pairs at 6.98 Å and in none at 7.19 Å. The spins form alternating (001) layers, 6.5 Å apart. With its spins parallel, the net moment is 1.00 μB per formula unit, which counts the spin outside the spheres too.", "This is the lowest state found from seven collinear starts. The list's distances and energies, per U, are from rougher runs with fewer k-points, on the structure relaxed from parallel spins. With the full k-points, and relaxed only where that promised a gain, this state lies 0.5 meV per U below parallel spins. Relaxing this order promised next to no gain, so its structure is the one to which the parallel start relaxed. The list leaves out the state without moments, which lies at +665."]}}